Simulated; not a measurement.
{"formula": "ZnMnSnO4", "space_group": "P4_122", "property": "orbital make-up of the electronic states", "method": {"name": "r²SCAN+U (U = 1.7 eV on Mn), with Löwdin's projections of the states", "program": "our DFT code", "known_error": "In our tests on eleven compounds of Cr to Ni, VASP's U, which acts on other orbitals than our DFT code's, gave the d states 1 to 9 points more of the valence edge, in one made the lowest empty state another band's, and moved the d states' centre up by up to 0.4 eV and the anion's p down by up to 0.6 in the five where those were compared, while another choice of orbitals often changes a share by 10 to 60% of itself."}, "notes": ["Our DFT code projects the states on free atoms' orbitals, made orthogonal by Löwdin's method, and our own script averages over energy, so counts and shares are approximate.", "A shell's centre is the mean energy of the middle 80% of its filled states, over all its element's atoms, and its marks are the means around their 10% and 90% points. Its count includes its share of the bonds, so a formally empty shell has one too.", "What a shell has below the lowest energy that is counted, as in the 2s bands of N, O and F, is left out, so its count can be short.", "In our tests against measurement (in arXiv:1505.05245 and arXiv:2007.11150), r²SCAN put the d states of Zn and Cd 1.6 to 3.2 eV too high.", "Energies are from the valence-band top, and states are counted down to −12 eV, or −17 for Zn 3d and Sn 5s. A shell may have gaps between its marks, so its centre is a mean and needn't be a level. Weight in a distant band can pull a mark far out, and the centre too.", "The U lowers the filled states of the shell that it acts on and raises the empty ones, so these figures depend on its size.", "The shares of the highest filled and the lowest empty state are means over any states that are degenerate with them. Those within 0.3 eV can differ, since a flatter band nearby can outweigh that state.", "These states are calculated without spin–orbit coupling, which would split Sn 5p.", "The remaining notes are on the crystal's structure and ground state.", "In our tests on oxides of divalent Mn or Ni, the gap in r²SCAN with a U was mostly too narrow, by up to 1.8 eV.", "r²SCAN+U can choose the wrong magnetic order, or give one to a crystal that really has none."], "caution": "Some of these results are doubtful; see the notes after them.", "values": {"filled_shells": {"Zn 3d": {"electrons_per_atom": 9.9, "centre_eV": -4.68, "lower_mark_eV": -5.6, "upper_mark_eV": -2.6}, "Mn 3d": {"electrons_per_atom": 5.2, "centre_eV": -1.99, "lower_mark_eV": -4.4, "upper_mark_eV": -0.2}, "Sn 5s": {"electrons_per_atom": 0.6, "centre_eV": -7.05, "lower_mark_eV": -7.5, "upper_mark_eV": -4.8}, "Sn 5p": {"electrons_per_atom": 0.9, "centre_eV": -4.68, "lower_mark_eV": -5.9, "upper_mark_eV": -2.3}, "O 2p": {"electrons_per_atom": 5.2, "centre_eV": -3.24, "lower_mark_eV": -5.9, "upper_mark_eV": -0.9}}, "shares_within_0.3_eV_of_the_valence_band_top_percent": {"O 2p": 52, "Mn 3d": 41, "Zn 3d": 4, "the rest": 3}, "shares_within_0.3_eV_of_the_conduction_band_bottom_percent": {"Sn 5s": 18, "O 2p": 9, "Mn 3d": 1, "Sn 5p": 1, "the rest": 71}, "shares_of_the_highest_filled_state_percent": {"O 2p": 56, "Mn 3d": 36, "Zn 3d": 5, "the rest": 3}, "shares_of_the_lowest_empty_state_percent": {"Sn 5s": 18, "O 2p": 5, "the rest": 76}}, "structure": {"cell": {"a": 6.229, "c": 8.743}, "sites": [["Zn", "4a", 0, 0.2292, 0], ["Mn", "4c", 0.2506, 0.2506, 0.375], ["Sn", "4b", 0.5, 0.2383, 0], ["O", "8d", 0.0204, 0.2562, 0.7585], ["O", "8d", 0.259, 0.4763, 0.987]], "relaxed_in": "r²SCAN+U (U = 1.7 eV on Mn)", "starting_structure": "a calculated one from the Open Quantum Materials Database"}, "ground_state": {"method": "r²SCAN+U", "program": "our DFT code", "energy_above_hull_meV_per_atom": 0, "magnetic_order": "antiferromagnetic"}, "notes_on_the_results": {"notes": ["The rest of the states lies in shells that aren't named, such as most elements' outer s, or in no orbital, as between the atoms. At the conduction-band bottom it is so large that the named shells are a poor description. Most metals' empty p shells aren't projected on, so their neighbours' counts and shares take in part of that weight."]}, "run_times": {"this_property": ["Our DFT code, r²SCAN+U single point with density of states (28 atoms, 48 k-points, 567-point k-mesh for the density of states, spin-polarised): 3.2 min on 16 vCPUs (AMD EPYC)."]}}